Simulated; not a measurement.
{"formula": "Tb2Rh3Si5", "space_group": "C2/c", "property": "optical response and colour of a metal", "method": {"name": "r²SCAN", "program": "our DFT code", "known_error": "In our tests on 21 metals, its reflectance near 633 nm missed the measured one by 4 percentage points in the median, but by 19 to 28 in copper, TiN and AuAl₂, and in an earlier test by 38 in VN."}, "notes": ["The spectrum is that of independent particles, without local fields or spin–orbit coupling. The free electrons' damping isn't calculated, but taken as 0.1 eV. The transitions between bands are smeared by 0.1 eV, and their lifetimes, which would smooth peaks and dips, are left out.", "A reflectance is a flat surface's at normal incidence, and the colour is that of its mirror reflection in daylight. They and ε are means over polarisations. The film is free-standing and has that mean ε, and the sunlight is AM1.5G. The sphere is far smaller than the wavelength, and a value for a range is a mean over photon energy.", "The 4f electrons of Tb are held in the core, so every transition from or to them is missing.", "The lowest plasmon is taken as the first energy at which ε₁ rises through zero with an ε₂ under 2, or under 5 if that zero is sharp. The strongest peak of energy loss can lie far higher. Over 8 eV ε₁ often grazes zero, so the plasmon can be many eV wide, and another zero could have counted. Its energy hasn't been tested against measurement.", "The remaining notes are on the crystal's structure and ground state.", "Tb is calculated as trivalent, with its 4f electrons held in the core, so their moment and levels are left out. Its PAW file is pslibrary's, regenerated with an added f projector that was set by agreement with VASP."], "values": {"unscreened_plasma_energy_of_free_electrons_eV": 2.33, "least_unscreened_plasma_energy_over_polarisations_eV": 2.18, "polarisation_of_plasmon_and_onset": "in the direction in which the crystal conducts best", "lowest_plasmon_eV": 18.9, "interband_onset_eV": null, "reflectance_percent": {"450 nm": 41, "550 nm": 44, "633 nm": 46, "650 nm": 47}, "permittivity_at_633_nm": {"ε1": 4.4, "ε2": 16}, "interband_ε2": {"0.5 eV": 57, "0.75 eV": 36, "1 eV": 29, "1.25 eV": 26, "1.5 eV": 19, "2 eV": 15, "3 eV": 13, "5 eV": 11}, "colour_CIELAB": {"L*": 72, "a*": 0, "b*": 3, "C*": 3}, "sunlight_absorbed_by_an_opaque_piece_percent": 49, "daylight_through_a_10_nm_film_percent": 30, "width_of_hyperbolic_range_eV": 0.0, "absorption_of_a_small_sphere_in_water_um2_per_um3": {"400 to 700 nm": 14, "700 to 1350 nm": 6.0}, "mean_interband_ε2_from_800_to_2500_nm": 31}, "structure": {"cell": {"a": 11.083, "b": 11.772, "c": 5.669, "beta": 118.29}, "sites": [["Tb", "8f", 0.2327, 0.1338, 0.2384], ["Rh", "4e", 0, 0.5021, 0.25], ["Rh", "8f", 0.1009, 0.1394, 0.6262], ["Si", "4e", 0, 0.0114, 0.25], ["Si", "4e", 0, 0.2757, 0.25], ["Si", "4e", 0, 0.7113, 0.25], ["Si", "8f", 0.1609, 0.3954, 0.1605]], "relaxed_in": "r²SCAN", "starting_structure": "a calculated one from the Materials Project"}, "ground_state": {"method": "r²SCAN", "program": "our DFT code", "energy_above_hull_meV_per_atom": 0, "magnetic_order_without_4f_moments": "none"}, "notes_on_the_results": {"notes": ["The free electrons' plasma energy is 2.33 eV (2.4 along b, 2.4 at 8° from c and 2.2 nearly perpendicular to the bc plane). The plasmon is given for light polarised in the direction in which the crystal conducts best. That polarisation's ε₁ first rises through zero at 1.50 eV, but with an ε₂ of 16 that is too damped to count as a plasmon. The lowest zero that is sharp, or has little loss, is the plasmon at 18.90 eV.", "For light polarised in the direction in which the crystal conducts best, the ε₂ of the transitions between bands is already over 1 at 0.3 eV, the lowest energy that is looked at, so no onset is given. A clear window, in which it stays under 1 just above the plasmon, is looked for only where the plasmon lies under 5 eV.", "At 633 nm, depending on the polarisation, the reflectance runs from 44 to 50%, a contrast of 6 points.", "The absorption of a small sphere of it in water has no strong, clear peak between 0.5 and 5 eV, but rises to 45 μm² per μm³ by 5 eV. The sphere's plasmon needs ε₁ near −3.5 and a small ε₂.", "From 4.88 eV to 6.88 eV, ε₁ is negative for one polarisation and positive for another, and that is the widest of several such stretches. But to count as hyperbolic it has to be larger in size than ε₂ in both, and no such range is 0.05 eV wide. Within that stretch it comes nearest at 6.18 eV, where ε is −1.1 + 8.6i along b and 1.1 + 8.5i along c."]}, "run_times": {"this_property": ["Our DFT code, r²SCAN single point with independent-particle optics (20 atoms, 192 k-points, 147 empty bands): 77 min on 16 vCPUs (AMD EPYC)."]}}